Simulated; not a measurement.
{"defect": "a vacancy of O", "place": "4.9 Å from the electrode's outer plane at interface 1, in the monoclinic HfO₂", "stack": "monoclinic HfO₂(001) between Ti₃AlC(001) electrodes", "series": ["A vacancy of O (3-fold in the interior), in a stack of monoclinic HfO₂(001) between Ti₃AlC(001) electrodes, by its depth"], "model": "The clean cell has 276 atoms and an area of 132 Å², with sides of 11.5 and 11.6 Å. It repeats the electrode and the oxide with no vacuum, so it's a shorted capacitor with two interfaces, whose outer planes of metal are 18.8 Å apart. The electrode is 5 atomic planes of cubic antiperovskite Ti₃AlC(001), ending in its planes of Ti and Al, as a stand-in for TiAlC. It's strained by −1.7% and −3.0% in the plane, to fit the oxide, which has r²SCAN's lattice. The oxide has its exact formula, with no further oxygen for the electrode. From interface 1 to 2, its planes of 10 cations have 10, 20, 20, 20, 20, 20 and 10 O atoms before, between and after them. The learned potential PET-MAD annealed its faces from 2200 K, with springs that kept the electrode whole and the layers from mixing. r²SCAN took the lowest of 2 such stacks, tried 14 local disturbances on it (none of the last round lowered it by over 0.06 eV), and relaxed its atoms and period. It is one model, and a real interface has many structures.", "method": "Plane-wave PAW DFT, with waves that fade out about a cutoff of 510 eV and end at 561, a shifted 2×2×1 k-mesh and 0.2 eV of Gaussian smearing, extrapolated to none. The meta-GGA r²SCAN and the screened hybrid HSE06 each relaxed all the atoms, and the meta-GGA LAK is a single point on r²SCAN's structures. Each functional's last run had a search for lower electronic states, and a free spin unless a note says otherwise. A hybrid gives the oxide the widest gap of these, and is the least suited to the metal. The learned potential PET-MAD relaxed 9 starts at this site. r²SCAN relaxed 3 of the resulting forms and the unrelaxed site, and then the lowest with its ions moved as for a higher and a lower charge. HSE06 began from r²SCAN's lowest, from any near rival of another charge, from the unrelaxed site, and with those moves if a level lay near the Fermi level. Before r²SCAN's lowest form was chosen, another learned potential relaxed 64 distortions of the best so far, which gave no new form to try. The lattice is the clean stack's. Every formation energy includes r²SCAN's step to a 4×4×1 mesh, which is +0.00 eV. The oxide's band edges are its bulk's in the same functional, lined up by the potential at its inner atoms. The cell is neutral, so any charge on the defect comes from the electrodes, whose Fermi level sets it. Every value is for this cell's 7.5 × 10¹³ defects per cm², with no correction to a lone defect. Inside the oxide that density favours smaller charges, lowers a positive defect's levels and raises a negative one's. No value has vibrations or temperature.", "known_errors": "Against 10 measured barriers for electrons, in stacks with stoichiometric interfaces, HSE06 was 1.34 eV off on average (42% of their size), mostly too low. That failed our check, as it did no better between like cases than predicting no change. Against 8 measured barriers for electrons, in stacks with oxidised interfaces, HSE06 was 0.80 eV off on average (25% of their size), mostly too low. That failed our check, as it did no better between like cases than predicting no change. A defect's shift of the barrier had the measured sign in 9 of 9 cases in HSE06, as a median over sites, though 7 of those medians were under 0.1 eV. No formation energy or size of a shift was checked. Where this model's barriers differ from a real gate's, a defect inside the oxide can take another charge there, and its energy differs by about its charge times that. In r²SCAN, doubling the cell's area (at one k-point) lowered the formation energies of charged defects inside the oxide by 0.07 to 0.21 eV in HfO₂ (four cases, averaging 3.5% of their mean size) and by 0.4 to 0.5 eV in SiO₂ (three, 23%). It moved two in amorphous Al₂O₃ by −0.1 and +0.7 eV, the second of which had rebuilt the small cell's glass, and two at an interface by up to 0.06 eV. A harder search, from other random starts, agreed within 0.02 eV in 22 of 23 sampled cases, and lowered one O vacancy in a glass by 1.4 eV (23%). Both used only PET-MAD. Further starts from another learned potential lowered 5 of 50 cases by over 0.1 eV, by a median of 0.4 eV (19%) and up to 4.8, and the method says whether this case had those. No search annealed, so a lower form can still be missed, above all in a glass.", "notes": ["With a free spin HSE06 makes a false magnet of this electrode (0.12 μB on its average atom), which its values here include."], "conventions": "A formation energy exchanges atoms with O₂ molecules. Edges and peaks count from the Fermi level, and the near atoms' places from the defect, with z rising through the oxide from interface 1 to 2. The barrier runs from the Fermi level to the oxide's conduction edge, and HSE06's is for its own relaxed stack. The bands' shift fades towards a far electrode because the two are shorted. A peak is one in the density of Kohn–Sham states on the oxide's atoms near the defect, between −5 and +2.8 eV, and isn't a charge transition level. An orbital of both spins that lay wholly on those atoms would count as two states. The defect's charge state counts from the clean site, and is inferred from the count of electrons, the spin and the electrode's gain of Bader electrons, where those agree. Other charge states are given if they were found within 0.7 eV in r²SCAN, or 0.35 in HSE06. The electrode's gain is a tenth to four fifths of the charge, since the oxide's polarisation offsets part of it, and its outer layer can take part. The energy of moving this site's O atom elsewhere is the vacancy's formation energy plus that of the O in its new place, in a separate cell with r²SCAN's structure, so the two don't interact. A negative scavenging energy means that the electrode's interior would take it. An O that is added at the interface often takes another's site and pushes that one along it or into the oxide, so its energy depends on this model's structure.", "the_site_in_the_clean_stack_in_r²SCAN": [{"atom": "O132", "bonds_angstrom": ["Hf 2.07", "Hf 2.09", "Hf 2.11"], "bader_charge": -1.36}], "formation_energy_eV": {"HSE06": 6.51, "LAK": 6.69, "r²SCAN": 6.76}, "inferred_charge_state": {"HSE06": "0", "LAK": "0", "r²SCAN": "0"}, "scavenging_energies_eV": {"between the electrode's inner atoms": {"HSE06": 2.52, "LAK": 2.84, "r²SCAN": 2.59}, "in a vacancy of C that the electrode already has": {"HSE06": 1.24, "LAK": 1.53, "r²SCAN": 1.13}}, "moving_its_O_to_the_nearer_interface_eV": {"HSE06": 1.15, "LAK": 1.14, "r²SCAN": 1.17}, "electron_barrier_of_the_clean_interface_eV": {"HSE06": 0.88, "LAK": 0.69, "r²SCAN": 0.57}, "agreement_of_the_functionals": {"formation_energy": "the same sign in all, with a spread of 0.25 eV, or 4% of its mean size"}, "relaxed_structure": {"HSE06": {"bonds_angstrom": {"Hf146": {"O147": 2.03, "O131": 2.09, "O162": 2.1, "O156": 2.14, "O126": 2.22, "O161": 2.34}, "Hf138": {"O148": 2.05, "O129": 2.13, "O118": 2.14, "O123": 2.15, "O153": 2.16, "O159": 2.24}, "Hf112": {"O97": 1.98, "O118": 1.99, "O102": 1.99, "O126": 2.09, "O127": 2.36}}, "distances_across_the_vacancy_angstrom": {"Hf138–Hf112": {"now": 3.23, "clean": 3.25}, "Hf146–Hf112": {"now": 3.38, "clean": 3.43}, "Hf146–Hf138": {"now": 3.93, "clean": 3.98}}, "largest_move_of_a_host_atom_angstrom": {"within 5 Å": 0.09, "beyond": 0.04}, "near_atoms_angstrom": {"Hf146": [1.77, 0.67, 0.74], "Hf138": [-2.0, -0.36, 0.33], "Hf112": [0.34, -1.05, -1.8], "O126": [2.21, -0.75, -0.91], "O118": [-1.59, -1.41, -1.49], "O162": [0.77, 0.36, 2.57], "O147": [0.82, 2.43, 1.07], "O123": [-2.24, 1.49, -0.74], "O153": [-1.86, 1.24, 1.78], "O148": [-1.49, -2.19, 1.12], "O102": [0.2, 0.63, -2.86], "O127": [0.77, -3.0, -0.53], "Hf108": [-0.9, 2.27, -2.17], "O156": [2.7, -1.02, 1.7], "O131": [3.14, 1.61, -0.51], "Hf167": [-0.19, 2.14, 2.96], "O117": [0.85, 3.24, -1.62], "O129": [-3.84, -0.67, -0.71], "O97": [0.61, -2.57, -3.04], "O159": [-3.43, -0.8, 2.0], "O161": [3.53, 1.53, 2.03]}}, "r²SCAN": {"bonds_angstrom": {"Hf146": {"O147": 2.03, "O131": 2.08, "O162": 2.11, "O156": 2.15, "O126": 2.21, "O161": 2.34}, "Hf138": {"O148": 2.05, "O118": 2.13, "O129": 2.14, "O123": 2.15, "O153": 2.16, "O159": 2.24}, "Hf112": {"O97": 1.98, "O118": 1.99, "O102": 2.0, "O126": 2.08, "O127": 2.39}}, "distances_across_the_vacancy_angstrom": {"Hf138–Hf112": {"now": 3.25, "clean": 3.26}, "Hf146–Hf112": {"now": 3.37, "clean": 3.42}, "Hf146–Hf138": {"now": 3.94, "clean": 3.98}}, "largest_move_of_a_host_atom_angstrom": {"within 5 Å": 0.09, "beyond": 0.05}}}, "electrons": {"HSE06": {"oxide_edges_nearest_the_defect_in_the_clean_stack_eV": {"valence": -4.82, "conduction": 0.87}, "those_edges_as_the_layer_of_defects_shifts_them_eV": {"valence": -4.82, "conduction": 0.86}, "peaks_that_it_adds_in_that_gap": [{"eV": -1.58, "state": "filled", "states_on_the_near_atoms": 1.7, "mostly_on": ["Hf146", "Hf138", "Hf112"]}], "bader_electrons_gained_by_the_electrode": 0.0, "bader_charges": {"Hf146": 2.4, "Hf138": 2.43, "Hf112": 2.16}, "their_changes_from_the_clean_stack": {"Hf146": -0.37, "Hf138": -0.34, "Hf112": -0.56}, "spin_on_the_near_atoms_muB": 0.12, "shift_of_the_oxide's_bands_eV_by_distance_from_that_interface": {"4 Å": 0.0, "7 Å": 0.0, "10 Å": 0.0, "13 Å": 0.0, "15 Å": 0.0}}, "LAK": {"oxide_edges_nearest_the_defect_in_the_clean_stack_eV": {"valence": -4.11, "conduction": 0.69}, "those_edges_as_the_layer_of_defects_shifts_them_eV": {"valence": -4.11, "conduction": 0.69}, "peaks_that_it_adds_in_that_gap": [{"eV": -1.35, "state": "filled", "states_on_the_near_atoms": 1.6, "mostly_on": ["Hf146", "Hf138", "Hf112"]}], "bader_electrons_gained_by_the_electrode": -0.01, "bader_charges": {"Hf146": 2.4, "Hf138": 2.45, "Hf112": 2.12}, "their_changes_from_the_clean_stack": {"Hf146": -0.37, "Hf138": -0.33, "Hf112": -0.6}, "spin_on_the_near_atoms_muB": 0.0, "shift_of_the_oxide's_bands_eV_by_distance_from_that_interface": {"4 Å": 0.0, "7 Å": -0.01, "10 Å": -0.01, "13 Å": 0.0, "15 Å": 0.0}}, "r²SCAN": {"oxide_edges_nearest_the_defect_in_the_clean_stack_eV": {"valence": -4.01, "conduction": 0.57}, "those_edges_as_the_layer_of_defects_shifts_them_eV": {"valence": -4.02, "conduction": 0.57}, "peaks_that_it_adds_in_that_gap": [{"eV": -1.22, "state": "filled", "states_on_the_near_atoms": 1.6, "mostly_on": ["Hf146", "Hf138", "Hf112"]}], "bader_electrons_gained_by_the_electrode": -0.01, "bader_charges": {"Hf146": 2.35, "Hf138": 2.39, "Hf112": 2.12}, "their_changes_from_the_clean_stack": {"Hf146": -0.37, "Hf138": -0.33, "Hf112": -0.55}, "spin_on_the_near_atoms_muB": 0.01, "shift_of_the_oxide's_bands_eV_by_distance_from_that_interface": {"4 Å": 0.0, "7 Å": 0.0, "10 Å": -0.01, "13 Å": 0.0, "15 Å": 0.0}}}, "run_times": ["search of the defect's forms with the learned potential PET-MAD, 5 runs (275 to 277 atoms): 159 to 478 s each on 16 vCPUs (AMD EPYC, Intel Xeon).", "relaxation with r²SCAN (276 atoms): 187 s on 16 vCPUs (AMD EPYC).", "single point with r²SCAN, 7 runs (275 to 277 atoms): 1,720 to 3,830 s each on 32 vCPUs (AMD EPYC).", "relaxation with r²SCAN, 25 runs (275 to 277 atoms): 949 to 2,802 s each on 32 vCPUs (AMD EPYC, Intel Xeon).", "relaxations with a learned potential, and not DFT, 5 runs (275 to 277 atoms): 6 to 12 s each on one shared H100.", "single point with r²SCAN, 5 runs (275 to 277 atoms): 71 to 109 s each on one H200.", "single point with HSE06, 6 runs (275 to 277 atoms): 100 to 821 s each on one H200.", "relaxation with HSE06, 4 runs (275 to 276 atoms): 130 to 247 s each on one H200.", "single point with LAK, 6 runs (275 to 277 atoms): 1,757 to 5,062 s each on 32 vCPUs (AMD EPYC).", "survey of an interstitial's places with the learned potential PET-MAD, 2 runs (277 atoms): 99 to 151 s each on 16 vCPUs (AMD EPYC).", "single point with PBEsol, 5 runs (275 to 277 atoms): 1,761 to 3,371 s each on 32 vCPUs (AMD EPYC, Intel Xeon).", "single point with HSE06, 2 runs (275 to 277 atoms): 108 to 111 s each on one H100.", "single point with r²SCAN (276 atoms): 71 s on one H100."]}